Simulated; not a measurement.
{"formula": "GaZr5S8", "space_group": "C2/m", "property": "electric field gradients and quadrupole couplings", "method": {"name": "r²SCAN", "program": "dft", "known_error": "In our tests on 74 crystals, 83 quadrupole couplings of various elements lay typically 10% from the measured ones, and within 25% four times in five, though small ones can be far off."}, "notes": ["The gradients are for atoms at rest. Vzz is the tensor's principal value of largest size. A coupling is the size of eQVzz/h, for the isotope's tabulated quadrupole moment Q (Stone, IAEA, INDC(NDS)-0833, 2021). A site's number counts its element's sites in the structure's order."], "values": {"sites": {"Ga": {"Vzz_1e21_V_per_m2": -4.19, "asymmetry": 0.29, "Vzz_axis": "along b (towards a neighbouring Ga)", "isotope": "69Ga", "quadrupole_coupling_size_MHz": 17.3, "highest_NQR_line_MHz": 8.78}, "Zr1": {"Vzz_1e21_V_per_m2": -3.31, "asymmetry": 0.77, "isotope": "91Zr", "quadrupole_coupling_size_MHz": 14.1, "highest_NQR_line_MHz": 3.87}, "Zr2": {"Vzz_1e21_V_per_m2": -5.04, "asymmetry": 0.17, "isotope": "91Zr", "quadrupole_coupling_size_MHz": 21.4, "highest_NQR_line_MHz": 6.39}, "Zr3": {"Vzz_1e21_V_per_m2": -3.11, "asymmetry": 0.69, "isotope": "91Zr", "quadrupole_coupling_size_MHz": 13.2, "highest_NQR_line_MHz": 3.68}, "S1": {"Vzz_1e21_V_per_m2": -1.58, "asymmetry": 0.12, "isotope": "33S", "quadrupole_coupling_size_MHz": 2.66, "highest_NQR_line_MHz": 1.33}, "S2": {"Vzz_1e21_V_per_m2": -2.63, "asymmetry": 0.16, "isotope": "33S", "quadrupole_coupling_size_MHz": 4.41, "highest_NQR_line_MHz": 2.21}, "S3": {"Vzz_1e21_V_per_m2": 2.08, "asymmetry": 0.6, "isotope": "33S", "quadrupole_coupling_size_MHz": 3.49, "highest_NQR_line_MHz": 1.85}, "S4": {"Vzz_1e21_V_per_m2": 0.53, "asymmetry": 0.38, "isotope": "33S", "quadrupole_coupling_size_MHz": 0.886, "highest_NQR_line_MHz": 0.454}}}, "structure": {"cell": {"a": 18.609, "b": 3.612, "c": 9.434, "beta": 104.03}, "sites": [["Ga", "2a", 0, 0, 0], ["Zr", "2d", 0, 0.5, 0.5], ["Zr", "4i", 0.1649, 0, 0.4904], ["Zr", "4i", 0.206, 0, 0.8494], ["S", "4i", 0.0759, 0, 0.6648], ["S", "4i", 0.2598, 0, 0.329], ["S", "4i", 0.3396, 0, 0.0012], ["S", "4i", 0.4116, 0, 0.6736]], "relaxed_in": "r²SCAN", "starting_structure": "a guess, made by putting other elements into a known structure and scaling its cell"}, "ground_state": {"method": "r²SCAN", "program": "dft", "energy_above_hull_meV_per_atom": 111, "magnetic_order": "none"}, "notes_on_the_results": {"notes": ["By Löwdin's projections, Ga's p orbital along the axis of Vzz holds 0.36 electrons, and the two across it 0.23 each on average. These counts move charge from anions to cations, so they compare only between sites with like neighbours, and to about 0.03 electron. In our tests an imbalance of under 0.2 electron followed the gradient poorly.", "At Zr1, Zr2, Zr3, S1, S2, S3 and S4, a coarser mesh of k-points may change the gradient by up to a quarter, or by 0.04 × 10²¹ V/m² where it is small."]}, "run_times": {"this_property": ["r²SCAN single point with electric field gradients, 2 runs (14 atoms): 15 s (360 k-points) and 24 s (648 k-points) on 16 vCPUs (AMD EPYC).", "r²SCAN single point (14 atoms, 360 k-points): 23 s on 16 vCPUs (AMD EPYC).", "Together these used 17 vCPU-minutes."]}}